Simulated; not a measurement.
{"formula": "IrN2", "space_group": "P2_1/c", "property": "band gap", "method": {"name": "HSE06, without phonons or spin–orbit coupling, but for the values that name the coupling", "program": "dft", "known_error": "In our tests on nine compounds of Pd, Pt or Ir without moments, none an oxide, fluoride or chloride, HSE06 missed the measured gap by 0.3 eV on average, either way."}, "notes": ["In our tests on eight semiconductors of Ru or Ir, HSE06's gaps were 0.3 eV wider than measured on average, and r²SCAN's were the nearer in six.", "HSE06's band edges were sought on its k-mesh, at points where the ground state's bands lie at or near their edges, and where its own levels pointed to a narrower gap. So a place that symmetry doesn't fix is usually taken from those bands, and is only rough.", "The change that spin–orbit coupling makes to the gap is from HSE06 made self-consistent with it.", "Coordinates of k are in the reciprocal axes of the conventional cell."], "caution": "The crystal's structure or ground state is in some doubt; see the notes after the results.", "structure": {"cell": {"a": 4.837, "b": 4.899, "c": 4.877, "beta": 108.02}, "sites": [["Ir", "4e", 0.2327, 0.0004, 0.2203], ["N", "4e", 0.185, 0.0977, 0.7999], ["N", "4e", 0.3249, 0.5869, 0.1585]], "relaxed_in": "r²SCAN", "starting_structure": "a calculated one from the Open Quantum Materials Database"}, "values": {"band_gap_eV": 1.15, "gap_type": "indirect", "valence_top_at": "zone-boundary point k = (0, 0.5, 0.5)", "conduction_bottom_at": "near k = (0.07, 0.04, −0.27)", "least_direct_gap_eV": 1.75, "least_direct_gap_at": "near k = (0.12, 0.42, −0.34)", "band_gap_with_spin_orbit_eV": 1.1, "least_direct_gap_with_spin_orbit_eV": 1.73}, "ground_state": {"method": "r²SCAN", "program": "dft", "energy_above_hull_meV_per_atom": 323, "band_gap_eV": 0.5, "band_gap_with_spin_orbit_eV": 0.46, "magnetic_order": "none"}, "notes_on_the_results": {"notes": ["The remaining notes are on the crystal's structure and ground state.", "Learned potentials relaxed some other structures of this formula and put them higher, and DFT didn't calculate them, so one may still be lower."]}, "run_times": {"this_property": ["HSE06 single point with band energies, 2 runs (12 atoms): 21 s (36 k-points, bands at 3 k-points) and 97 s (144 k-points, bands at 5 k-points) on 16 vCPUs (Intel Xeon).", "HSE06+SOC single point with band energies (12 atoms, 36 k-points, bands at 3 k-points): 2.8 min on 16 vCPUs (Intel Xeon).", "Together these used 76 vCPU-minutes."]}}